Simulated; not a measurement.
{"formula": "Na2Li5Sn4", "space_group": "R-3m", "property": "relaxed structure and formation energy", "method": {"name": "r²SCAN", "program": "dft", "known_error": "On alloys and other crystals with few anions or none in our tests, it missed measured formation enthalpies by 0.05 eV per atom and volumes by 1.5% on average. Its competing phases and elements may have used any of our builds. Put on one zero, their energies agreed within 0.13 meV per atom in nine of ten, but about one magnetic run in fifty ended in another state."}, "notes": ["The values with spin–orbit coupling rest on a further run, with no atom moved. All the others leave it out.", "The hull is built from a list of measured and predicted phases of these elements, in the same method. Most of those were relaxed by a learned potential and then loosely by DFT, which in a few left the potential's cell as it was.", "The states at the Fermi level are averaged over about 0.1 eV.", "A label such as Na1 counts that element's sites, in the structure's order.", "The formation energy is relative to bcc Na, bcc Li and grey Sn.", "Our list of phases has no other structure of this formula, so none was compared.", "r²SCAN puts grey tin, the reference for Sn, about 0.1 eV per atom too far below white tin, the metal (against the real difference in Mehl et al., arXiv:2010.07168). So a metal's formation energy can be about 0.1 eV too high for each Sn atom, as our fit to measured intermetallics also finds, with a wide scatter. That changes its energy above the hull only where elemental Sn is a competing phase."], "caution": "Some of these results are doubtful; see the notes after them.", "values": {"formation_energy_eV_per_atom": -0.285, "energy_above_hull_meV_per_atom": 88, "cohesive_energy_eV_per_atom": 2.38, "band_gap_eV": 0.0, "states_at_fermi_level_per_eV_per_atom": 0.2, "unenhanced_sommerfeld_coefficient_mJ_per_K2_per_mol_of_atoms": 0.48, "density_g_per_cm3": 3.61, "volume_Å3_per_atom": 23.22, "magnetic_order": "none", "formation_energy_with_spin_orbit_eV_per_atom": -0.287, "band_gap_with_spin_orbit_eV": 0.0, "states_at_fermi_level_with_spin_orbit_per_eV_per_atom": 0.21, "dimensions_of_bonding": 3, "is_polar": false, "nearest_neighbours_Å": {"Li–Li": 2.71, "Sn–Sn": 2.78, "Li–Sn": 2.82, "Na–Li": 2.85}, "neighbours": {"Na1": "3 Li at 2.85 Å and 6 Sn (3 at 3.13 and 3 at 3.20 Å)", "Na2": "5 Li (1 at 3.01, 1 at 3.08 and 3 at 3.11 Å) and 6 Sn (3 at 3.30 and 3 at 3.61 Å)", "Li1": "7 Sn (3 at 2.97, 1 at 3.10 and 3 at 3.50 Å), 6 Li (3 at 2.98 and 3 at 3.38 Å) and 1 Na at 3.08 Å", "Li2": "1 Li at 2.76 Å, 4 Na (3 at 2.85 and 1 at 3.01 Å) and 6 Sn (3 at 3.14 and 3 at 3.19 Å)", "Li3": "4 Li (1 at 2.76 and 3 at 3.22 Å) and 4 Sn (1 at 2.82 and 3 at 3.13 Å)", "Li4": "4 Li (1 at 2.71 and 3 at 3.38 Å), 4 Sn (1 at 2.94 and 3 at 3.00 Å) and 3 Na at 3.11 Å", "Li5": "5 Li (1 at 2.71, 3 at 2.98 and 1 at 3.36 Å) and 6 Sn (3 at 3.06 and 3 at 3.33 Å) [3 more Sn at 3.60 Å]", "Sn1": "1 Sn at 2.89 Å, 9 Li (3 at 2.97, 3 at 3.00 and 3 at 3.33 Å) and 3 Na at 3.61 Å", "Sn2": "4 Sn (1 at 2.89 and 3 at 3.04 Å) and 7 Li (3 at 3.06, 1 at 3.10 and 3 at 3.50 Å) [3 more Li at 3.60 Å]", "Sn3": "1 Sn at 2.78 Å, 7 Li (1 at 2.82, 3 at 3.13 and 3 at 3.19 Å) and 3 Na at 3.13 Å", "Sn4": "1 Sn at 2.78 Å, 4 Li (1 at 2.94 and 3 at 3.14 Å) and 6 Na (3 at 3.20 and 3 at 3.30 Å)"}, "lowest_mixture_of_other_formulas": [{"formula": "Li13Sn5", "space_group": "P-3m1", "share_of_atoms": 0.409, "formation_energy_eV_per_atom": -0.439, "structure_is_from": "the Materials Project"}, {"formula": "NaSn", "space_group": "I4_1/acd", "share_of_atoms": 0.364, "formation_energy_eV_per_atom": -0.263, "structure_is_from": "the Materials Project"}, {"formula": "Li7Sn3", "space_group": "P2_1/m", "share_of_atoms": 0.227, "formation_energy_eV_per_atom": -0.431, "structure_is_from": "the Materials Project"}], "energy_above_that_mixture_meV_per_atom": 88}, "measured": ["The calculation began from the structure of COD 7221179 (Zeitschrift für Naturforschung B 33, 823, 1978).", "Measured: volume 21.01 Å³/atom (diffraction)."], "structure": {"cell": {"a": 4.922, "c": 73.059}, "sites": [["Na", "6c", 0, 0, 0.0462], ["Na", "6c", 0, 0, 0.244], ["Li", "6c", 0, 0, 0.2018], ["Li", "6c", 0, 0, 0.2852], ["Li", "6c", 0, 0, 0.323], ["Li", "6c", 0, 0, 0.4399], ["Li", "6c", 0, 0, 0.477], ["Sn", "6c", 0, 0, 0.1198], ["Sn", "6c", 0, 0, 0.1594], ["Sn", "6c", 0, 0, 0.3616], ["Sn", "6c", 0, 0, 0.3996]], "relaxed_in": "r²SCAN", "before_relaxation": {"source": "a measured one from the Crystallography Open Database", "space_group": "R-3m", "cell": {"a": 4.723, "c": 71.78}, "sites": [["Na", "6c", 0, 0, 0.05], ["Na", "6c", 0, 0, 0.2377], ["Li", "6c", 0, 0, 0.198], ["Li", "6c", 0, 0, 0.276], ["Li", "6c", 0, 0, 0.316], ["Li", "6c", 0, 0, 0.446], ["Li", "6c", 0, 0, 0.481], ["Sn", "6c", 0, 0, 0.1196], ["Sn", "6c", 0, 0, 0.1592], ["Sn", "6c", 0, 0, 0.3591], ["Sn", "6c", 0, 0, 0.3994]]}}, "notes_on_the_results": {"notes": ["DFT reaches this structure both by itself and after a learned potential has taken the relaxation's first steps. No distortion of lower symmetry was looked for, except any that an order of spins or orbitals brings, so the crystal may be unstable against one.", "The crystal's relaxation moved far from the starting structure.", "Its volume ends 11% larger than in the measured structure from which it began, which is beyond the usual error.", "The relaxed crystal is itself among the listed phases, one from the Materials Project, and the Materials Project or the COD lists a sample in its space group.", "No moments survive from a start with parallel spins."]}, "run_times": {"relaxation_and_ground_state": ["r²SCAN single point, 3 runs (22 atoms): from 14 s (100 k-points, light settings) to 22 s (25 k-points, spin-polarised) on 4 vCPUs (AMD EPYC), summing to 57 s.", "r²SCAN single point, 2 runs (22 atoms): 9 s (100 k-points, spin-polarised, light settings) and 10 s (200 k-points) on 16 vCPUs (AMD EPYC).", "r²SCAN relaxation, 2 runs (22 atoms): 11 s (100 k-points, 5 steps) and 14 s (49 k-points, 7 steps) on 16 vCPUs (AMD EPYC).", "r²SCAN single point with band energies (22 atoms, 121 k-points, bands at 63 k-points): 13 s on 16 vCPUs (AMD EPYC).", "r²SCAN single point with density of states (22 atoms, 49 k-points, 392-point k-mesh for the density of states): 11 s on 16 vCPUs (AMD EPYC).", "r²SCAN+SOC single point with density of states (22 atoms, 49 k-points, 392-point k-mesh for the density of states): 30 s on 16 vCPUs (Intel Xeon).", "Together these used 30 vCPU-minutes."]}}